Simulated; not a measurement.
{"formula": "PtSi2", "space_group": "Pnnm", "property": "electric field gradients and quadrupole couplings", "method": {"name": "r²SCAN", "program": "dft", "known_error": "These runs use's own PAW data, which differ from the ground state's."}, "notes": ["The gradients are for atoms at rest. Vzz is the tensor's principal value of largest size.", "Spin–orbit coupling is left out, which can move the gradients at and beside Pt. In our tests it moved some heavy elements' by next to nothing, and Bi's in Bi₂Se₃ by over half.", "We haven't compared a gradient at Pt with measurement, so the known error doesn't cover it."], "caution": "Some of these results are doubtful; see the notes after them.", "values": {"sites": {"Pt": {"Vzz_1e21_V_per_m2": 24.3, "asymmetry": 0.36, "Vzz_axis": "along c"}, "Si": {"Vzz_1e21_V_per_m2": 4.49, "asymmetry": 0.45}}}, "structure": {"cell": {"a": 5.621, "b": 6.05, "c": 2.821}, "sites": [["Pt", "2a", 0, 0, 0], ["Si", "4g", 0.1629, 0.3773, 0]], "relaxed_in": "r²SCAN", "starting_structure": "a calculated one from the Alexandria database"}, "ground_state": {"method": "r²SCAN", "program": "dft", "energy_above_hull_meV_per_atom": 42, "magnetic_order": "none"}, "notes_on_the_results": {"notes": ["By Löwdin's projections in the DFT code, Pt's d orbitals hold 8.87 electrons, and dxy + dx²−y² − (dxz + dyz)/2 − dz² is +0.01, with z along the axis of Vzz. These counts move charge from anions to cations, so they compare only between sites with like neighbours, and to about 0.03 electron. A positive imbalance makes Vzz more positive, but uneven p orbitals, which aren't counted, often outweigh it.", "The gradient at Pt is what is left of large parts that cancel.", "At Si, a coarser mesh of k-points may change the gradient by up to a quarter, or by 0.04 × 10²¹ V/m² where it is small.", "The remaining notes are on the crystal's structure and ground state.", "Another structure of this formula, one built by analogy with a form of NiSi₂, in space group Fm-3m, lies 11 meV per atom below the crystal."]}, "run_times": {"this_property": ["r²SCAN single point with electric field gradients (6 atoms, 4,158 k-points): 79 s on 4 vCPUs (Intel Xeon).", "r²SCAN single point with electric field gradients on a coarser k-mesh as a check (6 atoms, 1,904 k-points): 54 s on 4 vCPUs (Intel Xeon).", "r²SCAN single point (6 atoms, 864 k-points): 12 s on 4 vCPUs (AMD EPYC).", "Together these used 9.7 vCPU-minutes."]}}